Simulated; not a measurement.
{"formula": "Rb2NaAl6F21", "space_group": "C2", "property": "point defect", "of": {"defect": "Mg on Na's site"}, "method": {"name": "r²SCAN supercell at one k-point, searched from several starting structures in PBEsol, corrected for its size, and set against HSE06's band edges", "program": "VASP 6.6.1, with our DFT code for the band edges and the permittivity, and pydefect 0.10.1 for the correction"}, "notes": ["The remaining notes are on the crystal's structure and ground state.", "The gap of a halide in r²SCAN is typically 25 to 35% too narrow, by our tests."], "caution": "Some of these results are doubtful; see the notes after them.", "values": {"host_band_gap_eV": 9.56, "stable_charges": [1, 0], "further_charges_may_be_stable": true, "transition_levels": [{"charges": "+1/0", "above_valence_band_eV": null, "below_conduction_band_eV": null}], "formation_energy_with_fermi_level_at_valence_band_top_eV": {"+1": -6.79, "0": null}, "formation_energy_with_fermi_level_in_mid_gap_eV": -2.0, "growth_for_these_energies": {"favours_the_defect": "most", "chemical_potentials_from_elements_at_0_K_eV": {"Mg": -1.37, "Na": -1.3}, "in_equilibrium_with": ["elemental Al", "solid AlF₃ from the Materials Project", "solid Rb₂NaAl₃F₁₂ from the Materials Project", "solid RbAlF₄ from the Materials Project", "solid RbMgAlF₆ from the Materials Project"]}, "unpaired_electrons": {"+1": 0, "0": 1}}, "structure": {"cell": {"a": 12.044, "b": 6.975, "c": 10.149, "beta": 113.2}, "sites": [["Rb", "4c", 0.1368, 0, 0.9067], ["Na", "2a", 0, 0.4787, 0], ["Al", "4c", 0.0635, 0.4651, 0.6909], ["Al", "4c", 0.1867, 0.2154, 0.31], ["Al", "4c", 0.1867, 0.716, 0.307], ["F", "2b", 0, 0.5127, 0.5], ["F", "4c", 0.0347, 0.6489, 0.2861], ["F", "4c", 0.0526, 0.2839, 0.3397], ["F", "4c", 0.1075, 0.2239, 0.1252], ["F", "4c", 0.1231, 0.4222, 0.8757], ["F", "4c", 0.1402, 0.717, 0.12], ["F", "4c", 0.1454, 0.9647, 0.3118], ["F", "4c", 0.1603, 0.2833, 0.6641], ["F", "4c", 0.1754, 0.6495, 0.712], ["F", "4c", 0.2308, 0.4656, 0.3133], ["F", "4c", 0.2305, 0.7045, 0.4989]], "relaxed_in": "r²SCAN", "starting_structure": "a measured one from the Crystallography Open Database"}, "ground_state": {"method": "r²SCAN", "program": "our DFT code", "energy_above_hull_meV_per_atom": 1, "magnetic_order": "none"}, "notes_on_the_results": {"notes": ["By its imaginary polar vibration the perfect crystal would distort at 0 K, and these numbers are for the undistorted form.", "Charges from +1 to −1 were calculated, in a supercell of 90 atoms whose images lie 10.1 Å apart. There, at one mean-value k-point, away from Γ, VASP relaxed eleven defect structures with PBEsol, and then, with r²SCAN, the best at each charge that the defect held. A relaxation stops, often at its first step in the second functional, once it is predicted to gain under 4 meV more in the first or 8 meV in the second, and that gain is counted. One that runs out of steps may have up to 50 meV left. The size correction (after Kumagai and Oba) uses a static permittivity taken as 4.8 to 11.6 by axis. In our DFT code's perturbation theory with r²SCAN a polar vibration is imaginary, at 26i cm⁻¹, so the crystal has no static permittivity of its own, and that vibration is taken as real and very soft.", "Aligned by the mean electrostatic potential, HSE06's valence-band top lies 1.14 eV below r²SCAN's, and its conduction-band bottom 0.19 eV above r²SCAN's, whose gap is 8.24 eV with the supercell's settings. Unless it is said below, a deep level stays put while those edges move, so its depth changes by that edge's shift.", "It isn't known whether the defect can turn negative.", "At a charge of +1, it has 6 F at 2.02 to 2.07 Å, where Na had 6 F at 2.27 to 2.34 Å. At a charge of 0 the defect has the localised electron. 43% of its orbital is on one Mg, with 16% in all on two F nearby. The Mg's 6 bonds to F, of 2.02 to 2.07 Å, lengthen by between 0.02 and 0.67 Å.", "These energies put the crystal 1 meV per atom above its competing phases of other formulas, which is within the functional's error, so it is taken as level with them, which narrows the chemical potentials' range or fixes them.", "The following capture's numbers are only for information, and aren't settled, since the energy of one of its two charges isn't. At a charge of 0 the defect can capture a hole from the valence-band top, which frees 8.54 eV. The atoms then move, by 6.0 amu^½ Å in mass-weighted distance, and give 2.39 eV to phonons, so the emission peaks at 6.15 eV. Of that relaxation, 0.70 eV is the correction for the cell's size, mostly for the ions' polarisation beyond it. The motion and its forces are only those within the cell. By the forces that set off that motion, the phonons' mean energy is 40 meV, and so the Huang–Rhys factor is 59. That makes the band 0.73 eV wide at half its height in the cold, and 0.91 eV at 300 K. The two states' parabolas cross 3.9 eV up, which is the classical barrier to capture without light. Any error in HSE06's gap passes into these energies.", "At a charge of −1 the extra electrons spread widely from each of the search's usual starting structures that settled in PBEsol, whose conduction band lies too low. So four distorted starting structures were relaxed again at a k-point where that band lies 0.80 eV higher. The lowest structure that kept those electrons localised was relaxed in r²SCAN at the usual k-point, and kept them there too.", "At a charge of 0 the electron is loosely trapped. In our tests such ones came out up to 1.1 eV deeper than in HSE06, so that charge's energy and levels aren't settled.", "These numbers aren't settled, and are only for information. With the Fermi level at the valence-band top, the formation energy came out at 1.75 eV at a charge of 0. A localised carrier's energy is from an orbital of the distorted cell without it, and moves with its band edge from r²SCAN to HSE06. Counted from the valence-band top, the runs put the level (+1/0) at 8.54 eV.", "With the Fermi level at the valence-band top, the formation energy is 12.51 eV at a charge of −1. By these runs that charge is never stable, and in a larger cell the defect may not keep it.", "F₂ is taken as no richer than at 1000 K and 1 bar, and all else is at 0 K. With the Fermi level less than 6.79 eV above the valence-band top its energy is below zero, so it would form until it had pushed the Fermi level back.", "Only the nearest neighbours are listed, so longer bonds may be left out. HSE06 often makes so wide a gap too narrow, by a few tenths of an eV or, in the widest, by over 2 eV, so levels may lie further from one edge or both than is given, and one just inside the true gap may be missed. The edges' error also passes into the formation energies of charged states, and of those with a shallow or localised carrier."], "on_the_method": {"known_error": "Twenty donors' levels were 0.15 eV from measured ones on average, but the seven deeper than 0.1 eV were 0.4 off and the worst 1.4; formation energies were 0.5 eV off for Schottky and Frenkel pairs, nearly all in halides, and a like calculation of neutral oxygen vacancies was 0.8 eV off."}}, "run_times": {"this_property": ["Our DFT code, r²SCAN single point (30 atoms, 24 k-points): 17 s on 4 vCPUs (Intel Xeon).", "Our DFT code, HSE06 single point with band energies (30 atoms, 15 k-points, bands at 1 k-point): 96 s on 16 vCPUs (AMD EPYC).", "Our DFT code, r²SCAN single point with band energies (30 atoms, 63 k-points, bands at 4 k-points): 12 s on 16 vCPUs (AMD EPYC).", "Our DFT code, r²SCAN DFPT Γ-point phonons, permittivity and Born charges with their ground state (30 atoms, 24 k-points, further k-points of its own for the field's response): 72 s on 16 vCPUs (AMD EPYC).", "pydefect, finite-size charge corrections, 18 runs: 2 to 4 s each on 4 vCPUs, summing to 47 s.", "Its runs, timed or not, include those on the perfect crystal, and any on an element, but not those behind its hull of competing phases."]}}